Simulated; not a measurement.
{"formula": "FrVTeO6", "space_group": "Imma", "property": "relaxed structure and formation energy", "method": {"name": "r²SCAN", "program": "dft", "known_error": "On oxides and halides in our tests, it missed measured formation enthalpies by 0.07 eV per atom and volumes by 1% on average."}, "notes": ["DFT took every step of the relaxation. No distortion of lower symmetry was looked for, except any that an order of spins or orbitals brings, so the crystal may be unstable against one.", "The values with spin–orbit coupling rest on a further run, with no atom moved. All the others leave it out.", "The hull is built from a list of measured and predicted phases of these elements, in the same method. Most of those were relaxed by a learned potential and then loosely by DFT, which in a few left the potential's cell as it was.", "A label such as O1 counts that element's sites, in the structure's order.", "Our list of phases has no other structure of this formula, so none was compared.", "Nearly all the compounds of Fr from which the hull is built are copies of like elements' compounds, so a missing competing phase is likelier than usual.", "Francium has no stable isotope, so this crystal is radioactive.", "The gap in r²SCAN is typically 20 to 30% too narrow, by our tests."], "structure": {"cell": {"a": 7.034, "b": 7.194, "c": 10.063}, "sites": [["Fr", "4e", 0, 0.25, 0.6156], ["V", "4c", 0.25, 0.25, 0.25], ["Te", "4a", 0, 0, 0], ["O", "4e", 0, 0.25, 0.2992], ["O", "4e", 0, 0.25, 0.924], ["O", "16j", 0.1953, 0.064, 0.1234]], "relaxed_in": "r²SCAN", "before_relaxation": {"source": "a guess, made by putting other elements into another crystal's structure, with its cell estimated from like compounds, by learned potentials and a fit to DFT's volumes", "space_group": "Imma", "cell": {"a": 7.064, "b": 7.253, "c": 10.123}, "sites": [["Fr", "4e", 0, 0.25, 0.6147], ["V", "4c", 0.25, 0.25, 0.25], ["Te", "4a", 0, 0, 0], ["O", "4e", 0, 0.25, 0.3007], ["O", "4e", 0, 0.25, 0.9242], ["O", "16j", 0.1959, 0.063, 0.1233]]}}, "values": {"formation_energy_eV_per_atom": -1.836, "energy_above_hull_meV_per_atom": 0, "band_gap_eV": 1.94, "gap_is_direct": false, "least_direct_gap_eV": 1.95, "density_g_per_cm3": 6.49, "volume_Å3_per_atom": 14.14, "magnetic_order": "none", "formation_energy_with_spin_orbit_eV_per_atom": -1.828, "band_gap_with_spin_orbit_eV": 1.93, "least_direct_gap_with_spin_orbit_eV": 1.95, "dimensions_of_bonding": 3, "is_polar": false, "nearest_neighbours_Å": {"V–O": 1.83, "Te–O": 1.91, "Fr–O": 3.1}, "neighbours": {"Fr": "12 O at 3.10 to 3.54 Å [6 more O at 3.70 to 3.73 Å]", "V": "6 O (2 at 1.83 and 4 at 1.89 Å) [VO₆ octahedron]", "Te": "6 O (4 at 1.91 and 2 at 1.95 Å) [TeO₆ octahedron]", "O1": "2 V at 1.83 Å (149° apart) and 1 Fr at 3.18 Å", "O2": "2 Te at 1.95 Å (134° apart) and 3 Fr (1 at 3.10 and 2 at 3.54 Å)", "O3": "1 V at 1.89 Å, 1 Te at 1.91 Å (V–O–Te 139°) and 2 Fr at 3.11 and 3.49 Å"}, "shortest_distances_of_other_pairs_Å": {"V–V": 3.52}, "lowest_mixture_of_other_formulas": [{"formula": "FrTe2O6", "space_group": "R-3m", "share_of_atoms": 0.5, "formation_energy_eV_per_atom": -1.271, "structure_is_by_analogy": true}, {"formula": "Fr3V5O14", "space_group": "P31m", "share_of_atoms": 0.306, "formation_energy_eV_per_atom": -2.53, "structure_is_by_analogy": true}, {"formula": "FrV3O8", "space_group": "P2_1/m", "share_of_atoms": 0.167, "formation_energy_eV_per_atom": -2.526, "structure_is_by_analogy": true}, {"formula": "O2", "space_group": "C2/m", "share_of_atoms": 0.028, "formation_energy_eV_per_atom": -0.028, "structure_is_from": "the Materials Project"}], "energy_above_that_mixture_meV_per_atom": -5}, "notes_on_the_results": {"notes": ["Through its 6 O, V shares corners with 2 V (V–O–V 149°) and 4 Te. Through its 6 O, Te shares corners with 4 V and 2 Te (Te–O–Te 134°). That count leaves out Fr.", "The formation energy is relative to bcc Fr (a calculated form, as the solid has never been made), bcc V, trigonal Te and O₂ molecules.", "The relaxed crystal is itself among the listed phases, one built by analogy with a form of CsVTeO₆.", "No moments survive from a start with parallel spins.", "The band gap is indirect, from a point near k = (0.57, 0, 0) to the zone-boundary point k = (0, 0, 1). The least direct gap lies at the zone-boundary point k = (0, 0, 1). Here k is in the reciprocal axes of the conventional cell."]}, "run_times": {"relaxation_and_ground_state": ["r²SCAN single point, 3 runs (18 atoms): from 8 s (3×3×3 k-mesh) to 34 s (48 k-points, spin-polarised) on 4 vCPUs (Intel Xeon), summing to 64 s.", "r²SCAN relaxation (18 atoms, 48 k-points, 5 steps): 23 s on 16 vCPUs (Intel Xeon).", "r²SCAN single point with band energies (18 atoms, 48 k-points, bands at 54 k-points): 14 s on 16 vCPUs (Intel Xeon).", "r²SCAN single point with band energies (18 atoms, 48 k-points, bands at 27 k-points): 19 s on 4 vCPUs (Intel Xeon).", "r²SCAN+SOC single point with band energies (18 atoms, 3×3×3 k-mesh, bands at 10 k-points): 28 s on 16 vCPUs (Intel Xeon).", "Together these used 23 vCPU-minutes."]}}